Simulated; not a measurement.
{"formula": "Ac6CdSi2S14", "space_group": "P3", "property": "orbital make-up of the electronic states", "method": {"name": "r²SCAN+rVV10, with Löwdin's projections of the states", "program": "our DFT code", "known_error": "In our tests on 61 crystals, our DFT code and VASP agreed within 0.05 eV on a centre and 1 point on a share nine times in ten, but another choice of orbitals often changes a share by 10 to 60% of itself, and typically moves a centre by 0.1 eV, or by 0.3 for an early metal's d and 0.7 for a metal's p."}, "notes": ["Our DFT code projects the states on free atoms' orbitals, made orthogonal by Löwdin's method, and our own script averages over energy, so counts and shares are approximate.", "A shell's centre is the mean energy of the middle 80% of its filled states, over all its element's atoms, and its marks are the means around their 10% and 90% points. Its count includes its share of the bonds, so a formally empty shell has one too.", "In our tests against measurement (in arXiv:1505.05245 and arXiv:2007.11150), r²SCAN put the d states of Zn and Cd 1.6 to 3.2 eV too high.", "Energies are from the valence-band top, and states are counted down to −12 eV, or −17 for Cd 4d, Ac 6d, Si 3p and S 3p. A shell may have gaps between its marks, so its centre is a mean and needn't be a level. Weight in a distant band can pull a mark far out, and the centre too.", "The shares of the highest filled and the lowest empty state are means over any states that are degenerate with them. Those within 0.3 eV can differ, since a flatter band nearby can outweigh that state.", "The rest of the states lies in shells that aren't named, such as most elements' outer s, or in no orbital, as between the atoms. Most metals' empty p shells aren't projected on, so their neighbours' counts and shares take in part of that weight.", "The d shell of Ac is wide enough to take in part of the neighbours' states, so its weight in the filled states can be too high.", "The f shell of Ac is empty in the free atom, so its count is mixed in from other states, and its weight in the filled states depends much on the projection.", "r²SCAN puts the empty f levels of Ac too low, so their share of the lowest empty states can be too high.", "The values leave out spin–orbit coupling.", "The remaining notes are on the crystal's structure and ground state.", "The gap in r²SCAN+rVV10 is typically 20 to 30% too narrow, by our tests."], "values": {"filled_shells": {"Cd 4d": {"electrons_per_atom": 10.0, "centre_eV": -7.58, "lower_mark_eV": -7.7, "upper_mark_eV": -7.5}, "Ac 6d": {"electrons_per_atom": 1.8, "centre_eV": null, "lower_mark_eV": null, "upper_mark_eV": -1.0}, "Ac 5f": {"electrons_per_atom": 0.5, "centre_eV": -2.47, "lower_mark_eV": -10.0, "upper_mark_eV": -0.5}, "Si 3p": {"electrons_per_atom": 2.2, "centre_eV": null, "lower_mark_eV": null, "upper_mark_eV": -3.1}, "S 3p": {"electrons_per_atom": 4.7, "centre_eV": -1.9, "lower_mark_eV": -4.5, "upper_mark_eV": -0.5}}, "shares_within_0.3_eV_of_the_valence_band_top_percent": {"S 3p": 89, "Ac 5f": 4, "Ac 6d": 3, "Cd 4d": 2, "the rest": 3}, "shares_within_0.3_eV_of_the_conduction_band_bottom_percent": {"Ac 6d": 75, "Ac 5f": 6, "S 3p": 4, "Si 3p": 3, "the rest": 12}, "shares_of_the_highest_filled_state_percent": {"S 3p": 91, "Ac 6d": 3, "Cd 4d": 2, "Ac 5f": 1, "the rest": 3}, "shares_of_the_lowest_empty_state_percent": {"Ac 6d": 78, "Ac 5f": 5, "Si 3p": 3, "S 3p": 3, "the rest": 11}}, "structure": {"cell": {"a": 10.702, "c": 5.86}, "sites": [["Cd", "1a", 0, 0, 0.0091], ["Ac", "3d", 0.1187, 0.358, 0.2588], ["Ac", "3d", 0.3585, 0.2383, 0.7504], ["Si", "1b", "1/3", "2/3", 0.6764], ["Si", "1c", "2/3", "1/3", 0.1669], ["S", "1b", "1/3", "2/3", 0.0349], ["S", "1c", "2/3", "1/3", 0.5262], ["S", "3d", 0.0818, 0.2483, 0.7708], ["S", "3d", 0.1228, 0.5958, 0.5405], ["S", "3d", 0.2478, 0.1682, 0.254], ["S", "3d", 0.5274, 0.1222, 0.0335]], "relaxed_in": "r²SCAN+rVV10", "starting_structure": "a guess, made by putting other elements into another crystal's structure, and relaxing or resizing it with learned potentials"}, "ground_state": {"method": "r²SCAN+rVV10", "program": "our DFT code", "energy_above_hull_meV_per_atom": 0, "magnetic_order": "none"}, "notes_on_the_results": {"notes": ["Part of Ac 6d lies far down, among the s bands, which pull its lower mark down to −12.1 eV, and can pull its centre too, which comes out at −3.80 eV, so neither is given as a value.", "Part of Si 3p lies far down, among the s bands, which pull its lower mark down to −12.6 eV, and can pull its centre too, which comes out at −6.63 eV, so neither is given as a value."]}, "run_times": {"this_property": ["Our DFT code, r²SCAN+rVV10 single point with density of states (23 atoms, 45 k-points, 360-point k-mesh for the density of states): 4.8 min on 16 vCPUs (Intel Xeon)."]}}